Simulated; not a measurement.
{"formula": "CaP3", "space_group": "P-1", "property": "Raman spectrum", "method": {"name": "harmonic modes at Γ, from force constants by perturbation theory in r²SCAN", "program": "The DFT code, with our own scripts for the modes and their symmetries", "known_error": "In our tests on 8 metals, half of 23 measured Raman lines were met within 2.1%, but three were 13 to 15% off."}, "notes": ["Only a few kinds of bond are examined in naming a mode's motion, so it may also stretch others.", "The lines' areas aren't calculated.", "The k-points can move a metal's low modes far: in our tests a denser mesh raised one by half in one metal, and made a large imaginary one real in another."], "caution": "Some of these results are doubtful; see the notes after them.", "values": {"lines_allowed_by_symmetry": 12, "strongest_line_cm-1": null, "strongest_line_percent_of_area": null, "strongest_line_efficiency_1e-9_per_cm_per_sr": null, "total_efficiency_1e-9_per_cm_per_sr": null, "lines": [{"frequency_cm-1": 89, "symmetry": "Ag", "kinetic_energy_and_motion": "Ca 55%, P 45%"}, {"frequency_cm-1": 151, "symmetry": "Ag", "kinetic_energy_and_motion": "Ca 92%"}, {"frequency_cm-1": 171, "symmetry": "Ag", "kinetic_energy_and_motion": "Ca 77%, P 23%"}, {"frequency_cm-1": 211, "symmetry": "Ag", "kinetic_energy_and_motion": "P 87%"}, {"frequency_cm-1": 249, "symmetry": "Ag", "kinetic_energy_and_motion": "P 75%, Ca 25%"}, {"frequency_cm-1": 259, "symmetry": "Ag", "kinetic_energy_and_motion": "P 75%, Ca 25%"}, {"frequency_cm-1": 311, "symmetry": "Ag", "kinetic_energy_and_motion": "P 90%"}, {"frequency_cm-1": 368, "symmetry": "Ag", "kinetic_energy_and_motion": "P 99%; stretches P–P"}, {"frequency_cm-1": 426, "symmetry": "Ag", "kinetic_energy_and_motion": "P 99%; stretches P–P"}, {"frequency_cm-1": 441, "symmetry": "Ag", "kinetic_energy_and_motion": "P 99%; stretches P–P"}, {"frequency_cm-1": 453, "symmetry": "Ag", "kinetic_energy_and_motion": "P 99%; stretches P–P"}, {"frequency_cm-1": 462, "symmetry": "Ag", "kinetic_energy_and_motion": "P 100%; stretches P–P"}], "optical_modes_by_where_symmetry_allows_them": {"Raman": "12Ag", "infrared": "9Au"}}, "structure": {"cell": {"a": 5.592, "b": 5.658, "c": 5.682, "alpha": 69.72, "beta": 79.83, "gamma": 75.07}, "sites": [["Ca", "2i", 0.1775, 0.1404, 0.1447], ["P", "2i", 0.0993, 0.2999, 0.5967], ["P", "2i", 0.3729, 0.675, 0.8933], ["P", "2i", 0.4936, 0.3036, 0.4994]], "relaxed_in": "r²SCAN", "starting_structure": "a calculated one from the Materials Project"}, "ground_state": {"method": "r²SCAN", "program": "dft", "energy_above_hull_meV_per_atom": 0, "magnetic_order": "none"}, "notes_on_the_results": {"notes": ["In r²SCAN the crystal has no gap, so any laser would be in resonance.", "A separate calculation of its harmonic spectrum, by frozen waves, found no imaginary mode at its own wavevectors.", "The remaining notes are on the crystal's structure and ground state.", "The ground state's bands, in r²SCAN, touch or overlap only slightly, and that functional can close a real gap."]}, "run_times": {"this_property": ["r²SCAN DFPT Γ-point phonons with their ground state (8 atoms, 630 k-points): 10 min on 16 vCPUs (AMD EPYC)."]}}